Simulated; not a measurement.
{"step": "CNH2* → NH2* + C*", "face": "C54-TiSi₂(131)", "about": "Part of a network of reactions for the thermal atomic layer deposition of TiSi2 on itself. The slab was cut from the crystal at rev-vdW-DF2's lattice (a = 4.805, b = 8.267, c = 8.541 Å), and is 7.5 Å thick, with its lowest 50% of atoms held and Si and Ti outermost. In rev-vdW-DF2 its surface energy is 10% above that of the lowest face that was tried, (111), at chemical potentials midway between those of the film's equilibria with its two neighbouring solids. In rev-vdW-DF2's tests of this slab with Cl, CO and an adatom, a finer k-mesh than the energies' moved an energy of adsorption by up to 0.01 eV (0.8%), a wider cell (where the site was the same) by 0.008 eV (0.5%), and more held layers by 0.01 eV (0.7%), where the percentages are of those energies' mean size. By rev-vdW-DF2's static energies this ending would take up more Si even at the film's Si-poor limit, so a lone fragment here binds to a face that would probably be partly covered. The film is taken to be this form of the crystal, though it may grow in another, or be amorphous.", "method": "Plane-wave PAW DFT in our DFT code. rev-vdW-DF2 made the structures and vibrations, from starts that learned potentials proposed, and r²SCAN+rVV10, optB88-vdW and RPBE are single points on those structures. optB88-vdW is close kin to rev-vdW-DF2, so their agreement shows little, and RPBE has no dispersion, so it binds large fragments too weakly. A star marks what is adsorbed. Each fragment is alone in its cell on a clean face, where a film that grows is crowded and rough. Energies are electronic, with no zero-point energy unless they say so. The slab is Ti24Si48, with its lowest 36 atoms held, in a cell of 1.11 nm² by 22.5 Å, with a dipole correction. Its k-mesh is 2×2 shifted for structures and 3×3 shifted for energies, which are extrapolated from a Gaussian smearing of 0.2 eV. Each energy had a search for lower electronic states. rev-vdW-DF2's also tested for a magnet, and the other methods have spin only where it found one. Wavenumbers are with the slab held still, so by the reduced mass the stretch of a bond to one of its atoms is too low, by up to about half where that atom is much the lighter. Reactants and products are each at their lowest found, and apart, from runs that aren't among those timed here. Atoms count as bonded within 1.22 times the sum of their covalent radii plus 0.1 Å, and hollows of different stacking aren't told apart.", "search": "The learned potential PET-MAD began 18 scans and 40 guesses with the bonds half made, and refined the lowest, which it also tried at 24 other places. Another learned potential climbed from 32 copies of the lowest tops. DFT tried 1 of the lowest paths, and a lower one may exist. Moves between sites and conformers are taken to be faster than the step. One calculator jumped between all these structures, which is the likely cause of any warning on its trajectory's energy.", "known_errors": ["Against 15 barriers of small molecules on Ru, Rh, Ir and NiAl, derived from measurements (three are those of functionals that match molecular beams, one of them RPBE), the mean absolute error was 0.41 eV (46% of the mean size) in rev-vdW-DF2, 0.50 (55%) in r²SCAN+rVV10, 0.35 (39%) in optB88-vdW and 0.16 (18%) in RPBE. On average rev-vdW-DF2 put the 7 from the gas 0.56 eV (77%) too low, the 5 splittings on the surface 0.29 eV (31%) too low and the 3 recombinations 0.28 eV (22%) too high. In rev-vdW-DF2, 29 differences between them of over 0.2 eV (0.87 on average) were 58% off, and 86% had the right sign. So rev-vdW-DF2 missed our pass mark (0.2 eV and 25%, with differences under 50% off and 85% right in sign). RPBE met it. Trends between faces are barely tested. No measured case had a halogen, a precursor or a large ligand, or was on Mo or a silicide.", "A random 162 steps were searched again on PET-MAD alone, about three times as hard and from another seed. In rev-vdW-DF2 its top was over 0.1 eV lower (about 14% of a typical barrier) in 24, and that much higher in 11. Only 10 of the lower ones were converged saddles that lead to the products, and those were at most 0.5 eV lower.", "As a test of the program alone, VASP made r²SCAN+rVV10 single points on the same structures for 1099 steps of smaller fragments without spin. Its barriers differed from our DFT code's by a mean 0.004 eV (0.6% of their mean size), and by at most 0.03."], "outcome": "The top is a saddle that was converged on DFT's forces, with a negative curvature along its mode. DFT relaxations from its two sides gave the structures before and after it. Those could stop at 0.05 eV/Å, so either may be a shelf and no true minimum.", "top_above_the_reactants_eV": {"rev-vdW-DF2": 1.1, "r²SCAN+rVV10": 1.1, "optB88-vdW": 0.99, "RPBE": 1.14, "range": "0.15 eV, 14% of their mean size (0.11 eV without RPBE)"}, "reaction_energy_eV": {"rev-vdW-DF2": -0.16, "r²SCAN+rVV10": -0.27, "optB88-vdW": -0.3, "RPBE": -0.08, "range": "0.22 eV, 109% of their mean size (0.14 eV without RPBE)", "signs": "agree"}, "rates": {"about": "By transition-state theory, at kT/h over the highest in free energy of the top and the two sides, with no tunnelling, diffusion or count of equivalent paths. Where two fragments meet, a constant is per site, and is to be multiplied by both coverages. The adsorbate's atoms vibrate harmonically on a rigid slab, with imaginary modes and those under 50 cm⁻¹ raised to that, which understates the entropy of what is loosely bound.", "°C": [200, 300, 400], "forward": {"rev-vdW-DF2_zero_point_change_to_the_top_eV": -0.11, "rev-vdW-DF2_prefactor_over_the_top_at_300_°C_per_s": "2.0e+13", "log10_rate_constant_per_s": {"rev-vdW-DF2": [2.7, 4.6, 6.0], "r²SCAN+rVV10": [2.7, 4.6, 6.0], "optB88-vdW": [3.9, 5.6, 6.8], "RPBE": [2.3, 4.3, 5.7], "range": [1.6, 1.3, 1.1], "range_without_RPBE": [1.2, 1.0, 0.8]}}, "backward": {"rev-vdW-DF2_zero_point_change_to_the_top_eV": -0.06, "rev-vdW-DF2_prefactor_over_the_top_at_300_°C_per_s": "1.3e+13", "log10_rate_constant_per_s": {"rev-vdW-DF2": [0.2, 2.6, 4.2], "r²SCAN+rVV10": [-0.9, 1.6, 3.4], "optB88-vdW": [-0.1, 2.3, 4.0], "RPBE": [0.7, 2.9, 4.5], "range": [1.6, 1.3, 1.1], "range_without_RPBE": [1.1, 1.0, 0.8]}}}, "in_rev-vdW-DF2": {"apart": {"CNH2*": "C to 1 Si and 2 Ti; N to 1 Ti", "C*": "C to 2 Si and 2 Ti", "NH2*": "N to 1 Si and 1 Ti"}, "along_the_path": {"before": {"eV_against_the_top_on_the_structures_mesh": -0.95, "parting_C1–N2_Å": 1.46, "bonded": "C to 2 Si and 2 Ti; N to 1 Ti"}, "top": {"eV_against_the_top_on_the_structures_mesh": 0.0, "parting_C1–N2_Å": 2.12, "bonded": "C to 2 Si and 2 Ti; N to 1 Ti"}, "after": {"eV_against_the_top_on_the_structures_mesh": -0.94, "parting_C1–N2_Å": 3.09, "bonded": "C to 2 Si and 2 Ti; N to 1 Ti"}}, "at_the_top": {"bonds_to_the_slab_Å": {"C1–Si(s)": [1.82, 1.84], "C1–Ti(s)": [2.17, 2.35], "N2–Ti(s)": [2.04]}, "own_bonds_Å": {"N2–H3": 1.02, "N2–H4": 1.02}, "bader_charge_e": -2.2, "bader_charges_e": {"C1": -1.87, "N2": -1.05, "H3": 0.36, "H4": 0.37}, "work_function_eV": {"clean": 4.38, "with_it": 4.18}, "d_band_centre_of_the_bonded_atoms_when_clean_eV": 1.09, "largest_move_of_a_slab_atom_Å": 0.88, "wavenumbers_cm-1": "386i 140 257 336 362 445 581 623 829 1480 3370 3472", "structure_Å": "C1 0.00 0.00 0.25; N2 1.19 -0.66 1.87; H3 0.46 -0.99 2.52; H4 1.56 0.22 2.22; Ti(s) -1.30 1.78 -0.58; Si(s) 1.29 0.91 -0.71; Si(s) -1.69 -0.67 0.39; Ti(s) 1.55 -1.51 0.05"}}, "notes_on_the_results": {"doubts": ["C* moves an atom of the slab by 0.88 Å, so it doesn't simply lie on the face as that was cut.", "The top moves an atom of the slab by 0.88 Å, so it doesn't simply lie on the face as that was cut."]}, "run_times": ["a search for a fragment's poses with the learned potential PET-MAD (76 atoms): 171 s on 16 vCPUs (AMD EPYC).", "a search for a step's saddles with the learned potential PET-MAD (76 atoms): 834 s on 16 vCPUs (AMD EPYC).", "rev-vdW-DF2 search for a saddle and its ends in our DFT code, with the learned potential PET-MAD choosing the steps (76 atoms): 366 s on 16 vCPUs (AMD EPYC).", "rev-vdW-DF2 relaxation of a slab in our DFT code (72 atoms): 31 s on 16 vCPUs (AMD EPYC).", "rev-vdW-DF2 single point on a slab in our DFT code, with a search for lower electronic states, 3 runs (72 to 76 atoms): 17 to 205 s each on 16 vCPUs (AMD EPYC, Intel Xeon).", "r²SCAN+rVV10 single point on a slab in our DFT code, with a search for lower electronic states, 2 runs (72 to 76 atoms): 96 to 97 s each on 16 vCPUs (AMD EPYC).", "optB88-vdW single point on a slab in our DFT code, with a search for lower electronic states, 2 runs (72 to 76 atoms): 41 s each on 16 vCPUs (AMD EPYC).", "RPBE single point on a slab in our DFT code, with a search for lower electronic states, 2 runs (72 to 76 atoms): 32 to 38 s each on 16 vCPUs (AMD EPYC, Intel Xeon).", "searches for saddles and their ends with a learned potential, and not DFT (76 atoms): 29 s on one shared H100.", "rev-vdW-DF2 force constants of an adsorbate by finite differences in our DFT code (76 atoms): 780 s on 16 vCPUs (Intel Xeon)."]}